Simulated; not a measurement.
{"formula": "KHgI3", "space_group": "Pna2_1", "property": "relaxed structure and formation energy", "method": {"name": "r²SCAN+rVV10", "program": "dft"}, "notes": ["The values with spin–orbit coupling rest on a further run, with no atom moved. All the others leave it out.", "The hull is built from a list of measured and predicted phases of these elements, in the same method. Most of those were relaxed by a learned potential and then loosely by DFT, which in a few left the potential's cell as it was.", "A label such as I1 counts that element's sites, in the structure's order.", "The formation energy is relative to bcc K, solid Hg and solid I₂.", "The gap of a halide in r²SCAN+rVV10 is typically 25 to 35% too narrow, by our tests.", "With spin–orbit coupling a gap in r²SCAN+rVV10 is usually too narrow, so it needn't be nearer the real one than the gap without."], "caution": "Some of these results are doubtful; see the notes after them.", "structure": {"cell": {"a": 8.439, "b": 8.252, "c": 11.653}, "sites": [["K", "4a", 0.1147, 0.0806, 0], ["Hg", "4a", 0.3262, 0.1412, 0.3404], ["I", "4a", -0.0558, 0.6861, 1.0063], ["I", "4a", 0.308, 0.3452, 0.8007], ["I", "4a", 0.2757, 0.3804, 0.1791]], "relaxed_in": "r²SCAN+rVV10", "before_relaxation": {"source": "a calculated one from the Materials Project", "space_group": "Pna2_1", "cell": {"a": 9.296, "b": 8.495, "c": 12.546}, "sites": [["K", "4a", 0.0036, 0.2136, 0], ["Hg", "4a", 0.2462, 0.189, 0.3565], ["I", "4a", 0.0068, 0.7677, 0.9952], ["I", "4a", 0.2378, 0.3694, 0.8063], ["I", "4a", 0.2397, 0.4022, 0.1867]]}}, "values": {"formation_energy_eV_per_atom": -0.88, "energy_above_hull_meV_per_atom": 1, "cohesive_energy_eV_per_atom": 2.08, "band_gap_eV": 2.29, "gap_is_direct": true, "least_direct_gap_eV": 2.29, "density_g_per_cm3": 5.08, "volume_Å3_per_atom": 40.58, "magnetic_order": "none", "formation_energy_with_spin_orbit_eV_per_atom": -0.875, "band_gap_with_spin_orbit_eV": 2.04, "least_direct_gap_with_spin_orbit_eV": 2.04, "dimensions_of_bonding": 3, "is_polar": true, "nearest_neighbours_Å": {"Hg–I": 2.73, "K–I": 3.51}, "neighbours": {"K": "8 I (6 at 3.51 to 3.58 and 2 at 4.06 to 4.19 Å) and 1 Hg at 4.11 Å", "Hg": "4 I (1 at 2.73, 2 at 2.76 and 1 at 3.31 Å) [HgI₄, with angles of 89 to 122°]", "I1": "2 Hg at 2.76 and 3.31 Å and 2 K at 3.55 and 3.56 Å", "I2": "1 Hg at 2.73 Å and 3 K (1 at 3.53, 1 at 3.58 and 1 at 4.06 Å)", "I3": "1 Hg at 2.76 Å and 3 K (1 at 3.51, 1 at 3.56 and 1 at 4.19 Å)"}, "lowest_mixture_of_other_formulas": [{"formula": "K3Hg2I7", "space_group": "Pmc2_1", "share_of_atoms": 0.8, "formation_energy_eV_per_atom": -1.018, "structure_is_by_analogy": true}, {"formula": "HgI2", "space_group": "Cmc2_1", "share_of_atoms": 0.2, "formation_energy_eV_per_atom": -0.332, "structure_is_from": "the Materials Project"}], "energy_above_that_mixture_meV_per_atom": 1}, "measured": ["Measured: volume 46.80 Å³/atom (diffraction)."], "notes_on_the_results": {"notes": ["DFT reaches this structure both by itself and after a learned potential has taken the relaxation's first steps. No distortion of lower symmetry was looked for, except any that an order of spins or orbitals brings, so the crystal may be unstable against one.", "The crystal's relaxation moved far from the starting structure.", "Through its 4 I, Hg shares corners with 2 Hg (Hg–I–Hg 98°). That count leaves out K.", "No moments survive from a start with parallel spins.", "The band gap is direct, at Γ.", "Its band edges weren't searched for again with spin–orbit coupling, so its gap with that may be too wide."], "on_the_method": {"known_error": "On compounds with a large volume per atom in our tests, it missed measured formation enthalpies by 0.06 eV per atom and volumes by 1.7% on average. Its competing phases and elements may have used any of our builds. Put on one zero, their energies agreed within 0.13 meV per atom in nine of ten, but about one magnetic run in fifty ended in another state."}}, "run_times": {"relaxation_and_ground_state": ["r²SCAN+rVV10 single point, 2 runs (20 atoms, spin-polarised): 14 s (12 k-points) and 21 s (18 k-points) on 16 vCPUs (Intel Xeon).", "r²SCAN+rVV10 single point (20 atoms, 8 k-points): 12 s on 4 vCPUs (Intel Xeon 6975P-C).", "r²SCAN+rVV10 relaxation, 4 runs (20 atoms): from 15 s (8 k-points, 2 steps) to 2.0 min (72 k-points, 2 steps) on 4 vCPUs, summing to 5.2 min.", "r²SCAN+rVV10 single point with band energies, 2 runs (20 atoms, 18 k-points): 79 s (bands at 47 k-points) and 79 s (bands at 4 k-points) on 4 vCPUs.", "r²SCAN+rVV10+SOC single point with band energies (20 atoms, 8 k-points, bands at 11 k-points): 2.5 min on 4 vCPUs (Intel Xeon 6975P-C).", "Together these used 51 vCPU-minutes."]}}